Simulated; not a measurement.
{"formula": "Ag3NiSb3S8", "space_group": "R-3m", "property": "orbital make-up of the electronic states", "method": {"name": "r²SCAN, with Löwdin's projections of the states", "program": "our DFT code", "known_error": "In our tests on 61 crystals, our DFT code and VASP agreed within 0.05 eV on a centre and 1 point on a share nine times in ten, but another choice of orbitals often changes a share by 10 to 60% of itself, and typically moves a centre by 0.1 eV, or by 0.3 for an early metal's d and 0.7 for a metal's p."}, "notes": ["Our DFT code projects the states on free atoms' orbitals, made orthogonal by Löwdin's method, and our own script averages over energy, so counts and shares are approximate.", "A shell's centre is the mean energy of the middle 80% of its filled states, over all its element's atoms, and its marks are the means around their 10% and 90% points. Its count includes its share of the bonds, so a formally empty shell has one too.", "Energies are from the Fermi level, and states are counted down to −12 eV, or −17 for Sb 5s, Sb 5p and S 3p. A shell may have gaps between its marks, so its centre is a mean and needn't be a level. Weight in a distant band can pull a mark far out, and the centre too.", "Densities of states are of both spins, and are converged to about 5%, except beside narrow peaks and in dips. Those at the Fermi level are averaged over about 0.1 eV, so beside a steep edge they take in its tail.", "The rest of the states lies in shells that aren't named, such as most elements' outer s, or in no orbital, as between the atoms. Most metals' empty p shells aren't projected on, so their neighbours' counts and shares take in part of that weight.", "These states are calculated without spin–orbit coupling, which would split Sb 5p.", "The remaining notes are on the crystal's structure and ground state.", "Without a U, r²SCAN can turn an insulating sulfide or selenide with moments into a metal, as r²SCAN did GaV₄S₈ in our tests, though most such metals had no gap in HSE06 either.", "r²SCAN can give a metal moments that are too large, or that the real one lacks, and can choose the wrong order."], "values": {"filled_shells": {"Ag 4d": {"electrons_per_atom": 9.8, "centre_eV": -3.98, "lower_mark_eV": -5.2, "upper_mark_eV": -2.4}, "Ni 3d": {"electrons_per_atom": 8.4, "centre_eV": -2.57, "lower_mark_eV": -4.5, "upper_mark_eV": -1.3}, "Sb 5s": {"electrons_per_atom": 1.8, "centre_eV": -8.98, "lower_mark_eV": -14.4, "upper_mark_eV": -1.7}, "Sb 5p": {"electrons_per_atom": 2.3, "centre_eV": null, "lower_mark_eV": null, "upper_mark_eV": -1.9}, "S 3p": {"electrons_per_atom": 4.7, "centre_eV": -3.51, "lower_mark_eV": -6.5, "upper_mark_eV": -1.0}}, "states_at_the_fermi_level_per_eV_per_atom": 0.25, "mean_states_per_eV_per_atom_in_ranges_from_the_fermi_level": {"−1.5 to 0 eV": 0.43, "−0.3 to 0 eV": 0.27, "0 to 0.3 eV": 0.26, "0 to 1.5 eV": 0.18}, "shares_at_the_fermi_level_percent": {"S 3p": 61, "Sb 5s": 17, "Ag 4d": 8, "Sb 5p": 5, "Ni 3d": 3, "the rest": 6}, "states_at_the_fermi_level_per_eV_per_atom_of_its_element": {"Ag 4d": 0.11, "Ni 3d": 0.12, "Sb 5s": 0.21, "Sb 5p": 0.06, "S 3p": 0.29}}, "structure": {"cell": {"a": 7.536, "c": 18.949}, "sites": [["Ag", "9d", 0.5, 0, 0.5], ["Ni", "3a", 0, 0, 0], ["Sb", "9e", 0.5, 0, 0], ["S", "6c", 0, 0, 0.2492], ["S", "18h", 0.1544, 0.8456, 0.0767]], "relaxed_in": "r²SCAN", "starting_structure": "a calculated one from the Alexandria database"}, "ground_state": {"method": "r²SCAN", "program": "our DFT code", "energy_above_hull_meV_per_atom": 80, "magnetic_order": "antiferromagnetic"}, "notes_on_the_results": {"notes": ["Part of Sb 5p lies far down, among the s bands, which pull its lower mark down to −13.7 eV, and can pull its centre too, which comes out at −5.73 eV, so neither is given as a value.", "Within 1.5 eV of the Fermi level the density of states, per eV and atom and averaged over about 0.1 eV, is highest (0.70) at the lower end of that range. Unaveraged, it is under 0.002, as in a gap or a very light band, from about +0.67 to +1.02 eV."]}, "run_times": {"this_property": ["Our DFT code, r²SCAN single point with density of states (30 atoms, 100 k-points, 486-point k-mesh for the density of states, spin-polarised): 5.2 min on 16 vCPUs (AMD EPYC)."]}}